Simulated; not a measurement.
{"material": "amorphous Mg₀.₆La₀.₄O₁.₂ on monolayer MoSe₂", "family": "amorphous insulators on monolayer channels", "design": {"channel": "MoSe2", "host": "Mg", "guest": "La", "share": 0.4, "nitrogen": 0}, "what": "one periodic stack of amorphous Mg₀.₆La₀.₄O₁.₂ and monolayer MoSe₂, with two interfaces", "formula": "La24Mg36Mo12H8O76Se24", "method": "A stack is periodic, with one perfect trigonal prismatic sheet of 12 formula units between the two faces of a film of the insulator. The film was melted and quenched alone by the learned potential PET-MAD, with every mass set to 25 u, and four hydrogens on each face, which extra anions balance (two H₂O in an oxide). Restraints kept it within 21 Å, the anions apart, and each hydrogen on an anion near its face. That potential, with D3's dispersion, laid the sheet on the film and set the stack's height. Then r²SCAN+rVV10 relaxed its atoms for up to about eight steps at Γ, and r²SCAN at one other k-point lined up the sheet and the film's middle by the potentials at their atoms. The insulator's edges are medians over 6 cells of the glass alone, which PET-MAD quenched and r²SCAN relaxed. They are from PBE0 with 1/ε∞ of exact exchange, in one snapshot of PET-MAD's zero-point and 300 K vibrations. The sheet is cut from the 2H crystal, as r²SCAN+rVV10 relaxes that. Its edges are the free sheet's in HSE06, each moved as spin–orbit coupling moves r²SCAN's. The code is our DFT code, but for the crystal, the spin–orbit shifts and the glass's ε∞, which are VASP's.", "check_against_measurements": {"summary": "This method failed its check, against 20 barriers for holes by photoemission on MoS₂ and WS₂ of one or more layers. A change of insulator was 1.31 eV off (root mean square), where 0.5 was allowed and predicting no change gives 1.28. The values were 1.0 eV off, and the worst, one each of TiO₂ and ZnO, 2.5 eV. Three changes of channel on silica were 0.95 eV off, against 0.57. Six conduction edges by internal photoemission were from 0.4 eV too low to 1.4 eV too high. These figures are from before hydrogen was tethered to the anions in the melt. The channel's gap, which the barrier for electrons subtracts, is unchecked, as are the density, the permittivity and the bonds.", "properties": {}}, "caveats": ["The barriers rest on the dipoles of the film's faces, which the potential and the assumed amount of hydrogen set, and the standard errors leave that out. The potential feels no long-range field, and nothing keeps a film unpolarised. So a stack's barriers are for the film's middle, between faces whose own can differ by 2 eV. An insulator that is grown on a sheet may meet it quite differently, and its screening of the sheet's gap isn't included.", "A stack has a gap if r²SCAN gives it over 0.3 eV at its one k-point. The others are averaged in, and the mean is unsound if they are the majority.", "By our own rule, a cell is partly crystallised if its cations' strongest Bragg peak is over half a perfect crystal's. Glassy ones have 0.15 to 0.4 of it, and some lie between.", "The hybrid's gaps of these glasses can miss those of real films by about 2 eV either way. Silica's is 9.9 eV against a measured 8.9 (Afanas'ev and Stesmans, 2000).", "The quick quench leaves defects in some films, such as molecules of water, or silicon with under four anions."], "this_stack": {"electron_barrier_ev": 2.873, "hole_barrier_ev": 0.721, "r2scan_gap_at_one_k_point_ev": 1.187}, "mean_of_all_stacks": {"electron_barrier_ev": 3.105, "hole_barrier_ev": 0.489, "percent_with_a_gap": 100.0}, "partly_crystallised": false, "strongest_bragg_peak_of_the_cations": 0.199, "closest_pair_across_without_hydrogen": {"atoms": "Se–O", "angstrom": 2.94}, "hydrogens_on_no_anion": 0, "oxygens_with_two_or_more_hydrogens": 0, "quench_ps": 15.0, "structure_from_learned_potential": {"lattice_angstrom": [[11.46, 0.0, 0.0], [-5.73, 9.924, 0.0], [0.0, 0.0, 25.892]], "sites_fractional": [["Mo", 0.1737, 0.6872, 0.0564], ["Se", 0.8381, 0.3538, 0.9942], ["Se", 0.8424, 0.353, 0.1228], ["Mo", 0.339, 0.0189, 0.0577], ["Se", 0.0054, 0.6853, 0.9934], ["Se", 0.0103, 0.6898, 0.1216], ["Mo", 0.1747, 0.1869, 0.0568], ["Se", 0.8395, 0.8521, 0.9941], ["Se", 0.8422, 0.8561, 0.1219], ["Mo", 0.3408, 0.5198, 0.0576], ["Se", 0.0072, 0.1868, 0.9929], ["Se", 0.0065, 0.1858, 0.1195], ["Mo", 0.5075, 0.8538, 0.0576], ["Se", 0.1743, 0.5191, 0.9927], ["Se", 0.1731, 0.5211, 0.1203], ["Mo", 0.5063, 0.3526, 0.0595], ["Se", 0.1733, 0.0195, 0.9932], ["Se", 0.1725, 0.0199, 0.1209], ["Mo", 0.6737, 0.6898, 0.0597], ["Se", 0.3432, 0.3537, 0.9935], ["Se", 0.3384, 0.3527, 0.122], ["Mo", 0.8393, 0.0194, 0.057], ["Se", 0.5084, 0.6868, 0.9941], ["Se", 0.5045, 0.6871, 0.1225], ["Mo", 0.6745, 0.186, 0.0588], ["Se", 0.3414, 0.8538, 0.9933], ["Se", 0.3391, 0.8526, 0.1201], ["Mo", 0.843, 0.521, 0.0596], ["Se", 0.5072, 0.1848, 0.996], ["Se", 0.5062, 0.1849, 0.1226], ["Mo", 0.0073, 0.8533, 0.0572], ["Se", 0.6766, 0.5245, 0.9988], ["Se", 0.6742, 0.5212, 0.1233], ["Mo", 0.0065, 0.3535, 0.0569], ["Se", 0.6731, 0.0207, 0.9937], ["Se", 0.674, 0.0188, 0.1218], ["O", 0.2572, 0.5588, 0.8138], ["O", 0.9482, 0.1234, 0.7842], ["La", 0.0748, 0.3371, 0.8335], ["La", 0.7361, 0.6581, 0.8793], ["O", 0.9586, 0.4521, 0.8516], ["La", 0.098, 0.5644, 0.3604], ["O", 0.1919, 0.3075, 0.6512], ["Mg", 0.6537, 0.8802, 0.7207], ["Mg", 0.2092, 0.8733, 0.5501], ["O", 0.8148, 0.1571, 0.8721], ["Mg", 0.0193, 0.2059, 0.3595], ["La", 0.0269, 0.0849, 0.7002], ["Mg", 0.3869, 0.0719, 0.6174], ["O", 0.5345, 0.1546, 0.5631], ["La", 0.8955, 0.6328, 0.4749], ["Mg", 0.0327, 0.5259, 0.7069], ["O", 0.7965, 0.8689, 0.8473], ["O", 0.5991, 0.8426, 0.6487], ["O", 0.7551, 0.3086, 0.7455], ["O", 0.7242, 0.6001, 0.7109], ["O", 0.1304, 0.3478, 0.2264], ["Mg", 0.0545, 0.462, 0.246], ["O", 0.6944, 0.6008, 0.4457], ["O", 0.2561, 0.1076, 0.6598], ["O", 0.3089, 0.121, 0.241], ["La", 0.3934, 0.7376, 0.613], ["O", 0.5492, 0.337, 0.3715], ["Mg", 0.9404, 0.8244, 0.599], ["O", 0.4665, 0.6193, 0.5009], ["O", 0.446, 0.5591, 0.2784], ["O", 0.8384, 0.048, 0.349], ["O", 0.9183, 0.4594, 0.6462], ["Mg", 0.7895, 0.4944, 0.7512], ["La", 0.1709, 0.3768, 0.4605], ["La", 0.0523, 0.0187, 0.4999], ["O", 0.8756, 0.1689, 0.6656], ["O", 0.5021, 0.1348, 0.6819], ["O", 0.1993, 0.2615, 0.3312], ["La", 0.2526, 0.9274, 0.4087], ["O", 0.0121, 0.6128, 0.2481], ["O", 0.6782, 0.0375, 0.7592], ["O", 0.3654, 0.4162, 0.4217], ["O", 0.2177, 0.6321, 0.678], ["Mg", 0.7567, 0.0051, 0.8222], ["O", 0.6463, 0.1528, 0.3604], ["Mg", 0.3525, 0.2597, 0.3863], ["O", 0.8598, 0.5106, 0.3727], ["O", 0.9754, 0.3268, 0.4029], ["O", 0.4225, 0.3992, 0.7519], ["O", 0.9821, 0.6336, 0.7495], ["O", 0.054, 0.3834, 0.7428], ["O", 0.2357, 0.5535, 0.5526], ["O", 0.6928, 0.4903, 0.8117], ["Mg", 0.8325, 0.5779, 0.6448], ["La", 0.0334, 0.9772, 0.8374], ["O", 0.3788, 0.1526, 0.4475], ["La", 0.7891, 0.0727, 0.4404], ["O", 0.8192, 0.8777, 0.6948], ["Mg", 0.5112, 0.488, 0.4718], ["Mg", 0.4016, 0.9632, 0.8311], ["O", 0.0361, 0.9285, 0.299], ["O", 0.5226, 0.5713, 0.8438], ["La", 0.5289, 0.2125, 0.2914], ["La", 0.156, 0.8301, 0.2589], ["Mg", 0.6937, 0.5174, 0.3775], ["La", 0.8827, 0.8673, 0.362], ["O", 0.0358, 0.1371, 0.4309], ["O", 0.3252, 0.0952, 0.3439], ["Mg", 0.6495, 0.6892, 0.6557], ["O", 0.214, 0.5525, 0.2932], ["Mg", 0.5767, 0.1337, 0.7496], ["La", 0.4365, 0.333, 0.672], ["O", 0.4539, 0.5465, 0.6335], ["Mg", 0.6101, 0.5639, 0.2753], ["La", 0.294, 0.5151, 0.7257], ["Mg", 0.6507, 0.489, 0.5681], ["Mg", 0.825, 0.3163, 0.3617], ["O", 0.0194, 0.7994, 0.5353], ["O", 0.6984, 0.6638, 0.3367], ["O", 0.6132, 0.0705, 0.2556], ["La", 0.7327, 0.3179, 0.8499], ["O", 0.6539, 0.8476, 0.4248], ["O", 0.2543, 0.067, 0.5546], ["Mg", 0.8637, 0.2122, 0.7396], ["O", 0.3036, 0.8791, 0.6136], ["Mg", 0.6581, 0.0081, 0.3209], ["Mg", 0.5547, 0.1983, 0.4149], ["O", 0.5988, 0.3835, 0.9013], ["O", 0.2886, 0.8459, 0.7763], ["Mg", 0.902, 0.7712, 0.722], ["O", 0.5164, 0.8206, 0.3266], ["Mg", 0.7155, 0.2664, 0.5255], ["O", 0.7545, 0.6741, 0.5961], ["Mg", 0.1817, 0.1625, 0.5992], ["O", 0.9558, 0.7491, 0.8588], ["La", 0.7144, 0.2521, 0.6435], ["O", 0.5123, 0.8741, 0.8534], ["Mg", 0.3667, 0.4751, 0.562], ["La", 0.7772, 0.9976, 0.5951], ["Mg", 0.3336, 0.6883, 0.4937], ["O", 0.9925, 0.7607, 0.658], ["La", 0.0534, 0.37, 0.6047], ["O", 0.5252, 0.6999, 0.7504], ["Mg", 0.4125, 0.2041, 0.5201], ["O", 0.8379, 0.2243, 0.5627], ["O", 0.6361, 0.1421, 0.4687], ["O", 0.6495, 0.4082, 0.6338], ["O", 0.3593, 0.8308, 0.2366], ["La", 0.2038, 0.8647, 0.7006], ["O", 0.9126, 0.3701, 0.2966], ["O", 0.7713, 0.4535, 0.5246], ["O", 0.5638, 0.8813, 0.5424], ["O", 0.3181, 0.857, 0.4939], ["O", 0.2424, 0.9254, 0.8718], ["La", 0.1027, 0.6816, 0.8285], ["Mg", 0.263, 0.4115, 0.2819], ["Mg", 0.3943, 0.7026, 0.2733], ["La", 0.4941, 0.6643, 0.3807], ["Mg", 0.5934, 0.5743, 0.769], ["Mg", 0.6383, 0.7902, 0.4979], ["O", 0.1956, 0.2196, 0.8512], ["O", 0.4737, 0.3908, 0.5372], ["O", 0.0281, 0.8588, 0.4281], ["O", 0.6646, 0.4341, 0.2675], ["O", 0.1844, 0.7856, 0.3416], ["O", 0.2545, 0.6045, 0.4268], ["Mg", 0.4521, 0.689, 0.8226], ["O", 0.5077, 0.1572, 0.816], ["La", 0.4197, 0.3245, 0.8372], ["O", 0.8264, 0.9454, 0.5087], ["Mg", 0.1916, 0.1056, 0.2994], ["O", 0.0614, 0.9329, 0.753], ["O", 0.1734, 0.2787, 0.5403], ["Mg", 0.8488, 0.4975, 0.2845], ["Mg", 0.502, 0.9985, 0.5165], ["O", 0.9921, 0.0163, 0.5997], ["H", 0.0933, 0.2722, 0.2035], ["H", 0.6671, 0.092, 0.2249], ["H", 0.4452, 0.915, 0.2363], ["H", 0.3032, 0.1417, 0.2055], ["H", 0.8098, 0.131, 0.9077], ["H", 0.5678, 0.3476, 0.9353], ["H", 0.2397, 0.9314, 0.9087], ["H", 0.5287, 0.877, 0.8899]]}, "structure_after_r2scan": {"lattice_angstrom": [[11.46, 0.0, 0.0], [-5.73, 9.924, 0.0], [0.0, 0.0, 25.892]], "sites_fractional": [["Mo", 0.1156, 0.6947, 0.0634], ["Se", 0.7869, 0.3635, 1.0], ["Se", 0.7839, 0.3609, 0.1284], ["Mo", 0.2816, 0.0273, 0.0626], ["Se", 0.9489, 0.6939, 0.9992], ["Se", 0.9504, 0.6963, 0.1283], ["Mo", 0.1183, 0.1957, 0.063], ["Se", 0.7823, 0.8604, 0.9991], ["Se", 0.7846, 0.8637, 0.128], ["Mo", 0.2848, 0.5282, 0.0639], ["Se", 0.9516, 0.1963, 0.9991], ["Se", 0.9491, 0.1926, 0.1268], ["Mo", 0.4493, 0.8617, 0.0635], ["Se", 0.1181, 0.5282, 0.9995], ["Se", 0.118, 0.5294, 0.1277], ["Mo", 0.4508, 0.3632, 0.063], ["Se", 0.1153, 0.0276, 0.9984], ["Se", 0.1164, 0.0282, 0.1273], ["Mo", 0.6164, 0.6968, 0.0647], ["Se", 0.2846, 0.3628, 0.9986], ["Se", 0.2853, 0.3612, 0.1276], ["Mo", 0.7828, 0.0278, 0.0625], ["Se", 0.4503, 0.6952, 0.9996], ["Se", 0.4493, 0.6962, 0.1286], ["Mo", 0.6186, 0.195, 0.063], ["Se", 0.282, 0.8598, 0.9991], ["Se", 0.2819, 0.8626, 0.1271], ["Mo", 0.784, 0.5288, 0.0645], ["Se", 0.449, 0.1935, 0.9996], ["Se", 0.4516, 0.1956, 0.1261], ["Mo", 0.9497, 0.8614, 0.0632], ["Se", 0.6185, 0.5331, 0.0009], ["Se", 0.6162, 0.5288, 0.1287], ["Mo", 0.9513, 0.3618, 0.0639], ["Se", 0.6158, 0.0276, 0.9985], ["Se", 0.6171, 0.028, 0.1272], ["O", 0.2743, 0.5572, 0.812], ["O", 0.9704, 0.1261, 0.7835], ["La", 0.0986, 0.3401, 0.8306], ["La", 0.7584, 0.6603, 0.8801], ["O", 0.9826, 0.4534, 0.8539], ["La", 0.1094, 0.5571, 0.358], ["O", 0.2086, 0.3059, 0.6497], ["Mg", 0.669, 0.8791, 0.7205], ["Mg", 0.2245, 0.873, 0.5492], ["O", 0.821, 0.1505, 0.8724], ["Mg", 0.0336, 0.2008, 0.3582], ["La", 0.0446, 0.0838, 0.6983], ["Mg", 0.4032, 0.0726, 0.6165], ["O", 0.5507, 0.1553, 0.5619], ["La", 0.9049, 0.6375, 0.4738], ["Mg", 0.0495, 0.5253, 0.7059], ["O", 0.8201, 0.8731, 0.8496], ["O", 0.6135, 0.841, 0.6483], ["O", 0.7741, 0.3093, 0.7477], ["O", 0.7398, 0.598, 0.7104], ["O", 0.1232, 0.3355, 0.2194], ["Mg", 0.0623, 0.462, 0.2425], ["O", 0.7045, 0.6027, 0.4403], ["O", 0.2713, 0.1052, 0.6588], ["O", 0.3138, 0.1, 0.2394], ["La", 0.4088, 0.7378, 0.6108], ["O", 0.5631, 0.3291, 0.3675], ["Mg", 0.9562, 0.8229, 0.5983], ["O", 0.4781, 0.6182, 0.4975], ["O", 0.4481, 0.5432, 0.2561], ["O", 0.8522, 0.0408, 0.3472], ["O", 0.9313, 0.4575, 0.6462], ["Mg", 0.807, 0.4954, 0.7512], ["La", 0.1858, 0.3748, 0.4596], ["La", 0.067, 0.0191, 0.4989], ["O", 0.8909, 0.1681, 0.6642], ["O", 0.5195, 0.1361, 0.6822], ["O", 0.2071, 0.2568, 0.3242], ["La", 0.2612, 0.9238, 0.4089], ["O", 0.0198, 0.6116, 0.2424], ["O", 0.6974, 0.0374, 0.7598], ["O", 0.3797, 0.4131, 0.4185], ["O", 0.2338, 0.6323, 0.6765], ["Mg", 0.7901, 0.0117, 0.8196], ["O", 0.6583, 0.1445, 0.3578], ["Mg", 0.368, 0.2555, 0.3847], ["O", 0.871, 0.5088, 0.365], ["O", 0.9867, 0.3247, 0.3983], ["O", 0.4409, 0.3981, 0.7536], ["O", 0.0004, 0.6328, 0.75], ["O", 0.0726, 0.3827, 0.7402], ["O", 0.2478, 0.5509, 0.5507], ["O", 0.7149, 0.496, 0.8129], ["Mg", 0.8457, 0.5759, 0.6443], ["La", 0.0594, 0.9796, 0.8366], ["O", 0.3944, 0.1499, 0.4459], ["La", 0.8037, 0.0725, 0.4392], ["O", 0.8351, 0.8772, 0.6942], ["Mg", 0.5244, 0.4872, 0.47], ["Mg", 0.4158, 0.9667, 0.8322], ["O", 0.0449, 0.9189, 0.2962], ["O", 0.5425, 0.5733, 0.8462], ["La", 0.5401, 0.2027, 0.2891], ["La", 0.1743, 0.8258, 0.2592], ["Mg", 0.7029, 0.5122, 0.374], ["La", 0.8862, 0.8541, 0.3578], ["O", 0.0568, 0.1429, 0.4296], ["O", 0.3352, 0.0893, 0.3424], ["Mg", 0.6637, 0.6873, 0.6552], ["O", 0.2251, 0.5493, 0.2879], ["Mg", 0.5945, 0.1333, 0.7501], ["La", 0.4534, 0.3299, 0.673], ["O", 0.4676, 0.5448, 0.6336], ["Mg", 0.611, 0.5502, 0.2695], ["La", 0.3144, 0.5176, 0.7231], ["Mg", 0.6635, 0.4879, 0.5668], ["Mg", 0.8354, 0.3112, 0.3566], ["O", 0.0347, 0.7992, 0.5338], ["O", 0.6977, 0.6512, 0.3312], ["O", 0.6344, 0.0627, 0.2513], ["La", 0.7553, 0.3192, 0.8486], ["O", 0.655, 0.8491, 0.4239], ["O", 0.2701, 0.0666, 0.553], ["Mg", 0.883, 0.2141, 0.7382], ["O", 0.3206, 0.8801, 0.6123], ["Mg", 0.6689, 0.9962, 0.3193], ["Mg", 0.5688, 0.1929, 0.4126], ["O", 0.6271, 0.3856, 0.9051], ["O", 0.3057, 0.8495, 0.7767], ["Mg", 0.9174, 0.7713, 0.7214], ["O", 0.53, 0.8066, 0.3202], ["Mg", 0.7311, 0.267, 0.5236], ["O", 0.7691, 0.6734, 0.5949], ["Mg", 0.1989, 0.1621, 0.5978], ["O", 0.9786, 0.7501, 0.862], ["La", 0.729, 0.2504, 0.6414], ["O", 0.4967, 0.8565, 0.8585], ["Mg", 0.3784, 0.4712, 0.5615], ["La", 0.7922, 0.9956, 0.5943], ["Mg", 0.3438, 0.6858, 0.4918], ["O", 0.0074, 0.759, 0.6575], ["La", 0.068, 0.3672, 0.6045], ["O", 0.5436, 0.6997, 0.7514], ["Mg", 0.4285, 0.2036, 0.5185], ["O", 0.8526, 0.2231, 0.5608], ["O", 0.6517, 0.1414, 0.467], ["O", 0.662, 0.4065, 0.6323], ["O", 0.3808, 0.8312, 0.2317], ["La", 0.22, 0.8634, 0.6993], ["O", 0.9147, 0.3619, 0.2896], ["O", 0.7814, 0.4532, 0.5211], ["O", 0.5778, 0.8816, 0.542], ["O", 0.3317, 0.8558, 0.4921], ["O", 0.2597, 0.9445, 0.8719], ["La", 0.123, 0.6824, 0.8276], ["Mg", 0.2677, 0.4037, 0.2734], ["Mg", 0.4096, 0.6934, 0.2657], ["La", 0.5021, 0.6634, 0.3821], ["Mg", 0.6114, 0.5753, 0.7701], ["Mg", 0.6485, 0.7909, 0.4965], ["O", 0.2176, 0.2226, 0.8538], ["O", 0.4871, 0.3902, 0.5352], ["O", 0.0352, 0.8567, 0.4251], ["O", 0.6695, 0.4214, 0.2613], ["O", 0.2004, 0.7808, 0.3412], ["O", 0.2666, 0.6027, 0.4243], ["Mg", 0.4667, 0.687, 0.8236], ["O", 0.5267, 0.161, 0.8166], ["La", 0.442, 0.325, 0.8386], ["O", 0.8391, 0.9425, 0.5056], ["Mg", 0.2009, 0.0969, 0.2977], ["O", 0.0787, 0.9316, 0.7525], ["O", 0.1889, 0.2773, 0.5387], ["Mg", 0.856, 0.4951, 0.2809], ["Mg", 0.5168, 0.9981, 0.5152], ["O", 0.0078, 0.0157, 0.5982], ["H", 0.053, 0.2427, 0.221], ["H", 0.7217, 0.1288, 0.2377], ["H", 0.4684, 0.9137, 0.2342], ["H", 0.3105, 0.1263, 0.2044], ["H", 0.8323, 0.1257, 0.9067], ["H", 0.5891, 0.3357, 0.9364], ["H", 0.2552, 0.9418, 0.9089], ["H", 0.5395, 0.8767, 0.8918]]}, "definitions": "The barrier for holes is the channel's valence edge less the insulator's, and that for electrons is the insulator's conduction edge less the channel's. By our own rule, the glass's valence edge passes over one filled level for every 20 anions, which in oxides usually puts it 0.2 to 0.7 eV under the highest, and with nitrogen can put it further. Its conduction edge passes over up to as many empty levels that are spread over fewer than ten atoms.", "run_times": ["r²SCAN and HSE06 on the channel in our DFT code, 2 runs (3 to 12 atoms): 10 to 58 s each on 16 vCPUs (AMD EPYC).", "melt, quench and vibrations of the glass with PET-MAD, 6 runs (110 atoms): 2,169 to 2,348 s each on 4 vCPUs (AMD EPYC).", "r²SCAN relaxation of the glass in our DFT code, 6 runs (110 atoms): 108 to 551 s each on 16 vCPUs (AMD EPYC).", "levels of the glass in our DFT code, once with HSE06 and twice with dielectric-dependent PBE0, 6 runs (110 atoms): 311 to 497 s each on 16 vCPUs (AMD EPYC).", "melt and quench of the film with PET-MAD, 16 runs (144 atoms): 2,261 to 2,611 s each on 4 vCPUs (AMD EPYC).", "relaxation of the sheet on the film with PET-MAD and D3, 16 runs (180 atoms): 464 to 1,614 s each on 4 vCPUs (AMD EPYC).", "r²SCAN+rVV10 relaxation of the stack in our DFT code, 16 runs (180 atoms): 114 to 231 s each on 16 vCPUs (AMD EPYC)."]}